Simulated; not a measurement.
{"series": "HfO2 with 2n La on cation sites, n Si on cation sites and n anion vacancies, in a cell of 32 formula units, stress-free", "what_changes": "the number n", "about": "These values are gathered from the members' own records, and the series may have further members that aren't given here. A pair of members is compared in the methods that have both. The methods disagree on it if two put it in opposite orders, each by more than any stated margin, and it's otherwise too close to tell if one is within that margin. Signs are counted likewise. A percentage is null where the mean size is within the margin. Agreement between methods doesn't show that they're right.", "quantities": [{"quantity": "the monoclinic (P2₁/c) phase's energy over the polar phase's, in meV per formula unit", "methods_and_checks": ["DFT, from structures that the learned potential PET-MAD proposed. Each semilocal functional has its own relaxations, and any other method is a single point on those of r²SCAN+rVV10. The nearest checks against measurements follow, for r²SCAN+rVV10. The tetragonal phase's energy over the monoclinic's at 0 K, against the heats of that change in hot HfO2 and ZrO2: 28% too high on 2 values (mark 30%); the change is 98% off. This missed our marks. Whether the dopants with which one lab found a high remanent polarisation (Y, La, Sr, Ba, Nd, Sm and Er) favour polar over monoclinic HfO2, at 6.25%, more than those with a low one (Al, Ga, In, Mg, Co and Ni): 42 of 42 pairs go the right way. This met our marks. The order within either group wasn't tested. Which way HfO2's phases move with more Y, Sr, Ba, Mg or Ce, against experiment: 5 of 6 go the right way. This met our marks. The wrong one is Mg's."], "members": [{"member": "n = 0 (Hf32O64)", "r²SCAN+rVV10": -44.2, "r²SCAN": -61.7, "PBEsol": -60.8, "LDA": -49.6, "HSE06": -69.3, "RPA@r²SCAN": -45.1}, {"member": "n = 1 (Hf29La2SiO63)", "note": "Its own record lists a doubt. Of two searches for the stress-free polar phase, before any neutral vacancy was added, the less distorted cell was kept, which lay 11% of the way to another phase or variant. The other, at 39%, was 2 meV per formula unit lower in r²SCAN+rVV10.", "r²SCAN+rVV10": -23.0, "r²SCAN": -40.8, "PBEsol": -36.2, "LDA": -23.2, "HSE06": -50.2}, {"member": "n = 2 (Hf26La4Si2O62)", "note": "Its own record lists a doubt. Of two searches for the stress-free monoclinic phase, before any neutral vacancy was added, the less distorted cell was kept, which lay 19% of the way to another phase or variant. The other, at 26%, was 3 meV per formula unit lower in r²SCAN+rVV10.", "r²SCAN": 8.1, "PBEsol": 3.1, "LDA": 15.4, "HSE06": -3.3}]}, {"quantity": "the tetragonal (P4₂/nmc) phase's energy over the polar phase's, in meV per formula unit", "methods_and_checks": ["DFT, from structures that the learned potential PET-MAD proposed. Each semilocal functional has its own relaxations, and any other method is a single point on those of r²SCAN+rVV10. The nearest checks against measurements follow, for r²SCAN+rVV10. The tetragonal phase's energy over the monoclinic's at 0 K, against the heats of that change in hot HfO2 and ZrO2: 28% too high on 2 values (mark 30%); the change is 98% off. This missed our marks. Whether the dopants with which one lab found a high remanent polarisation (Y, La, Sr, Ba, Nd, Sm and Er) favour polar over monoclinic HfO2, at 6.25%, more than those with a low one (Al, Ga, In, Mg, Co and Ni): 42 of 42 pairs go the right way. This met our marks. The order within either group wasn't tested. Which way HfO2's phases move with more Y, Sr, Ba, Mg or Ce, against experiment: 5 of 6 go the right way. This met our marks. The wrong one is Mg's."], "members": [{"member": "n = 0 (Hf32O64)", "r²SCAN+rVV10": 81.3, "r²SCAN": 82.7, "PBEsol": 75.3, "LDA": 68.3, "HSE06": 77.2, "RPA@r²SCAN": 74.4}, {"member": "n = 1 (Hf29La2SiO63)", "note": "Its own record lists a doubt. Of two searches for the stress-free polar phase, before any neutral vacancy was added, the less distorted cell was kept, which lay 11% of the way to another phase or variant. The other, at 39%, was 2 meV per formula unit lower in r²SCAN+rVV10. The cell that is listed as tetragonal is so only on average. It has distorted with the cell's own period, and only 67% of the Hf and Zr that could have eight bonds keep them. An undistorted tetragonal phase would lie higher.", "r²SCAN+rVV10": -10.7, "r²SCAN": -8.1, "PBEsol": -7.2, "LDA": -19.5, "HSE06": -8.4}, {"member": "n = 2 (Hf26La4Si2O62)", "note": "Its own record lists a doubt. The cell that is listed as tetragonal is so only on average. It has distorted with the cell's own period, and only 46% of the Hf and Zr that could have eight bonds keep them. An undistorted tetragonal phase would lie higher.", "r²SCAN": -45.2, "PBEsol": -49.7, "LDA": -57.2, "HSE06": -53.9}]}, {"quantity": "the polar phase's gap, in eV", "methods_and_checks": ["DFT, from structures that the learned potential PET-MAD proposed. Each semilocal functional has its own relaxations, and any other method is a single point on those of r²SCAN+rVV10. The gap counts a defect's level. The nearest checks against measurements follow. The HSE06 gap, against a film of Hf0.5Zr0.5O2: 6% too high on 1 value (mark 10%). This met our marks."], "members": [{"member": "n = 0 (Hf32O64)", "r²SCAN+rVV10": 4.98, "r²SCAN": 4.98, "PBEsol": 4.38, "LDA": 4.37, "HSE06": 6.14, "G₀W₀@r²SCAN": 6.47}, {"member": "n = 1 (Hf29La2SiO63)", "note": "Its own record lists a doubt. Of two searches for the stress-free polar phase, before any neutral vacancy was added, the less distorted cell was kept, which lay 11% of the way to another phase or variant. The other, at 39%, was 2 meV per formula unit lower in r²SCAN+rVV10.", "r²SCAN+rVV10": 4.44, "r²SCAN": 4.51, "PBEsol": 3.94, "LDA": 3.9, "HSE06": 5.61}, {"member": "n = 2 (Hf26La4Si2O62)", "r²SCAN+rVV10": 4.62, "r²SCAN": 4.66, "PBEsol": 4.09, "LDA": 4.05, "HSE06": 5.78}], "agreement": {"margin": 0.03, "all methods": {"on_each_member's_sign": {"agree": 3, "disagree": 0}, "on_each_pair's_order": {"agree": 3, "disagree": 0}}, "r²SCAN against r²SCAN+rVV10": {"on_each_member's_sign": {"agree": 3, "disagree": 0}, "on_each_pair's_order": {"agree": 3, "disagree": 0}, "mean_difference": 0.0367, "mean_absolute_difference_as_percent_of_the_mean_size": 0.8, "mean_absolute_difference_in_changes_between_members_as_percent_of_their_mean_size": 13.0}, "PBEsol against r²SCAN+rVV10": {"on_each_member's_sign": {"agree": 3, "disagree": 0}, "on_each_pair's_order": {"agree": 3, "disagree": 0}, "mean_difference": -0.543, "mean_absolute_difference_as_percent_of_the_mean_size": 11.6, "mean_absolute_difference_in_changes_between_members_as_percent_of_their_mean_size": 18.5}, "LDA against r²SCAN+rVV10": {"on_each_member's_sign": {"agree": 3, "disagree": 0}, "on_each_pair's_order": {"agree": 3, "disagree": 0}, "mean_difference": -0.573, "mean_absolute_difference_as_percent_of_the_mean_size": 12.3, "mean_absolute_difference_in_changes_between_members_as_percent_of_their_mean_size": 13.0}, "HSE06 against r²SCAN+rVV10": {"on_each_member's_sign": {"agree": 3, "disagree": 0}, "on_each_pair's_order": {"agree": 3, "disagree": 0}, "mean_difference": 1.16, "mean_absolute_difference_as_percent_of_the_mean_size": 24.9, "mean_absolute_difference_in_changes_between_members_as_percent_of_their_mean_size": 1.9}}}, {"quantity": "the barrier to uniform reversal by the tetragonal structure, in meV per formula unit", "methods_and_checks": ["DFT, from structures that the learned potential PET-MAD proposed. Each semilocal functional has its own relaxations, and any other method is a single point on those of r²SCAN+rVV10. A barrier is its top over the starting state, so it leaves out the larger climb from any lower structure on the way. Barriers have no measured values. The nearest checks against measurements follow, for r²SCAN+rVV10. The steepest slope of a uniform reversal's energy against its polarisation, on the route where it's least, against the coercive fields along c of (111) HfO2 films with Ce, Y or Zr: 7.7 times as large on 5 values (mark 50%). This missed our marks. Films switch by nuclei and moving walls."], "members": [{"member": "n = 0 (Hf32O64)", "r²SCAN+rVV10": 85.6, "r²SCAN": 84.6, "PBEsol": 79.8, "LDA": 78.9, "HSE06": 80.2, "RPA@r²SCAN": 83.9}, {"member": "n = 1 (Hf29La2SiO63)", "note": "Its own record lists a doubt. Of two searches for the stress-free polar phase, before any neutral vacancy was added, the less distorted cell was kept, which lay 11% of the way to another phase or variant. The other, at 39%, was 2 meV per formula unit lower in r²SCAN+rVV10. On the route by the tetragonal structure, in r²SCAN+rVV10, r²SCAN, PBEsol and LDA, an atom ends on another site than its own, as when it fills a vacancy. That hop is part of the route's energies and of the charge that it moves.", "r²SCAN+rVV10": 39.0, "r²SCAN": 36.5, "PBEsol": 38.0, "LDA": 43.3, "HSE06": 33.4}, {"member": "n = 2 (Hf26La4Si2O62)", "note": "No value, as the reversed state relaxed to a structure nearer to the tetragonal phase."}], "agreement": {"margin": 2.0, "all methods": {"on_each_member's_sign": {"agree": 2, "disagree": 0}, "on_each_pair's_order": {"agree": 1, "disagree": 0}}, "r²SCAN against r²SCAN+rVV10": {"on_each_member's_sign": {"agree": 2, "disagree": 0}, "on_each_pair's_order": {"agree": 1, "disagree": 0}, "mean_difference": -1.75, "mean_absolute_difference_as_percent_of_the_mean_size": 2.8, "mean_absolute_difference_in_changes_between_members_as_percent_of_their_mean_size": 3.2}, "PBEsol against r²SCAN+rVV10": {"on_each_member's_sign": {"agree": 2, "disagree": 0}, "on_each_pair's_order": {"agree": 1, "disagree": 0}, "mean_difference": -3.4, "mean_absolute_difference_as_percent_of_the_mean_size": 5.5, "mean_absolute_difference_in_changes_between_members_as_percent_of_their_mean_size": 10.3}, "LDA against r²SCAN+rVV10": {"on_each_member's_sign": {"agree": 2, "disagree": 0}, "on_each_pair's_order": {"agree": 1, "disagree": 0}, "mean_difference": -1.2, "mean_absolute_difference_as_percent_of_the_mean_size": 8.8, "mean_absolute_difference_in_changes_between_members_as_percent_of_their_mean_size": 23.6}, "HSE06 against r²SCAN+rVV10": {"on_each_member's_sign": {"agree": 2, "disagree": 0}, "on_each_pair's_order": {"agree": 1, "disagree": 0}, "mean_difference": -5.5, "mean_absolute_difference_as_percent_of_the_mean_size": 8.8, "mean_absolute_difference_in_changes_between_members_as_percent_of_their_mean_size": 0.4}}}, {"quantity": "the barrier to uniform reversal across the cation planes, in meV per formula unit", "methods_and_checks": ["DFT, from structures that the learned potential PET-MAD proposed. Each semilocal functional has its own relaxations, and any other method is a single point on those of r²SCAN+rVV10. A barrier is its top over the starting state, so it leaves out the larger climb from any lower structure on the way. Barriers have no measured values. The nearest checks against measurements follow, for r²SCAN+rVV10. The steepest slope of a uniform reversal's energy against its polarisation, on the route where it's least, against the coercive fields along c of (111) HfO2 films with Ce, Y or Zr: 7.7 times as large on 5 values (mark 50%). This missed our marks. Films switch by nuclei and moving walls."], "members": [{"member": "n = 0 (Hf32O64)", "r²SCAN+rVV10": 167.7, "r²SCAN": 182.0, "PBEsol": 170.5, "LDA": 166.2, "HSE06": 200.1, "RPA@r²SCAN": 180.2}, {"member": "n = 1 (Hf29La2SiO63)", "note": "Its own record lists a doubt. Of two searches for the stress-free polar phase, before any neutral vacancy was added, the less distorted cell was kept, which lay 11% of the way to another phase or variant. The other, at 39%, was 2 meV per formula unit lower in r²SCAN+rVV10. On the route across the cation planes, in r²SCAN+rVV10, r²SCAN, PBEsol and LDA, an atom ends on another site than its own, as when it fills a vacancy. That hop is part of the route's energies and of the charge that it moves.", "r²SCAN+rVV10": 144.9, "r²SCAN": 156.9, "PBEsol": 145.2, "LDA": 141.8, "HSE06": 171.8}, {"member": "n = 2 (Hf26La4Si2O62)", "note": "No value, as the reversed state distorted past our own limits for counting it as that phase, or changed its variant."}], "agreement": {"margin": 2.0, "all methods": {"on_each_member's_sign": {"agree": 2, "disagree": 0}, "on_each_pair's_order": {"agree": 1, "disagree": 0}}, "r²SCAN against r²SCAN+rVV10": {"on_each_member's_sign": {"agree": 2, "disagree": 0}, "on_each_pair's_order": {"agree": 1, "disagree": 0}, "mean_difference": 13.2, "mean_absolute_difference_as_percent_of_the_mean_size": 8.4, "mean_absolute_difference_in_changes_between_members_as_percent_of_their_mean_size": 10.1}, "PBEsol against r²SCAN+rVV10": {"on_each_member's_sign": {"agree": 2, "disagree": 0}, "on_each_pair's_order": {"agree": 1, "disagree": 0}, "mean_difference": 1.55, "mean_absolute_difference_as_percent_of_the_mean_size": 1.0, "mean_absolute_difference_in_changes_between_members_as_percent_of_their_mean_size": 11.0}, "LDA against r²SCAN+rVV10": {"on_each_member's_sign": {"agree": 2, "disagree": 0}, "on_each_pair's_order": {"agree": 1, "disagree": 0}, "mean_difference": -2.3, "mean_absolute_difference_as_percent_of_the_mean_size": 1.5, "mean_absolute_difference_in_changes_between_members_as_percent_of_their_mean_size": 7.0}, "HSE06 against r²SCAN+rVV10": {"on_each_member's_sign": {"agree": 2, "disagree": 0}, "on_each_pair's_order": {"agree": 1, "disagree": 0}, "mean_difference": 29.7, "mean_absolute_difference_as_percent_of_the_mean_size": 19.0, "mean_absolute_difference_in_changes_between_members_as_percent_of_their_mean_size": 24.1}}}, {"quantity": "the barrier on the lowest free path found, in meV per formula unit", "methods_and_checks": ["DFT, from structures that the learned potential PET-MAD proposed. Each semilocal functional has its own relaxations, and any other method is a single point on those of r²SCAN+rVV10. A barrier is its top over the starting state, so it leaves out the larger climb from any lower structure on the way. On a free path the rows of atoms needn't reverse in step, so its barrier depends on the cell's size. The main method is r²SCAN+rVV10. The other methods have only the saddle that is highest in the main one. Barriers have no measured values. The nearest checks against measurements follow, for r²SCAN+rVV10. The steepest slope of a uniform reversal's energy against its polarisation, on the route where it's least, against the coercive fields along c of (111) HfO2 films with Ce, Y or Zr: 7.7 times as large on 5 values (mark 50%). This missed our marks. Films switch by nuclei and moving walls."], "members": [{"member": "n = 0 (Hf32O64)", "r²SCAN+rVV10": 60.9, "r²SCAN": 65.4, "PBEsol": 60.0, "LDA": 59.7}, {"member": "n = 1 (Hf29La2SiO63)", "note": "The free path began as the route with the layers changing roles. Its own record lists a doubt. Of two searches for the stress-free polar phase, before any neutral vacancy was added, the less distorted cell was kept, which lay 11% of the way to another phase or variant. The other, at 39%, was 2 meV per formula unit lower in r²SCAN+rVV10. On the route with the layers changing roles, in r²SCAN+rVV10, r²SCAN, PBEsol and LDA, an atom ends on another site than its own, as when it fills a vacancy. That hop is part of the route's energies and of the charge that it moves.", "r²SCAN+rVV10": 21.2, "r²SCAN": 18.4, "PBEsol": 21.4, "LDA": 23.0, "HSE06": 15.4}, {"member": "n = 2 (Hf26La4Si2O62)", "note": "Its rows are in step at its top. Not every route had a reversed state to search towards. Its own record lists a doubt. In r²SCAN, PBEsol and LDA no saddle was found near the free path's top, so it has no value there.", "r²SCAN+rVV10": 52.2, "HSE06": 50.8}]}, {"quantity": "the polarisation that reverses by the tetragonal structure, in μC/cm²", "methods_and_checks": ["DFT, from structures that the learned potential PET-MAD proposed. Each semilocal functional has its own relaxations, and any other method is a single point on those of r²SCAN+rVV10. The nearest checks against measurements follow, for r²SCAN+rVV10. The polarisation by the tetragonal route, against spontaneous ones inferred from Y-doped HfO2 films: 12% off on 3 values (mark 20%). This met our marks. That polarisation, against √3 times the remanent one of (111) HfO2 films with Ce, Y or Zr: 2.1 times as large on 5 values (mark 20%); the changes are 46% off; 2 of 2 go the right way. This missed our marks. A remanent value counts only the part of a film that is polar and switches."], "members": [{"member": "n = 0 (Hf32O64)", "r²SCAN+rVV10": 53.9, "r²SCAN": 52.2, "PBEsol": 54.4, "LDA": 56.9}, {"member": "n = 1 (Hf29La2SiO63)", "note": "Its own record lists a doubt. Of two searches for the stress-free polar phase, before any neutral vacancy was added, the less distorted cell was kept, which lay 11% of the way to another phase or variant. The other, at 39%, was 2 meV per formula unit lower in r²SCAN+rVV10. On the route by the tetragonal structure, in r²SCAN+rVV10, r²SCAN, PBEsol and LDA, an atom ends on another site than its own, as when it fills a vacancy. That hop is part of the route's energies and of the charge that it moves.", "r²SCAN+rVV10": 47.0, "r²SCAN": 45.4, "PBEsol": 47.4, "LDA": 49.6}, {"member": "n = 2 (Hf26La4Si2O62)", "note": "No value, as the reversed state relaxed to a structure nearer to the tetragonal phase."}], "agreement": {"margin": 0.3, "all methods": {"on_each_member's_sign": {"agree": 2, "disagree": 0}, "on_each_pair's_order": {"agree": 1, "disagree": 0}}, "r²SCAN against r²SCAN+rVV10": {"on_each_member's_sign": {"agree": 2, "disagree": 0}, "on_each_pair's_order": {"agree": 1, "disagree": 0}, "mean_difference": -1.65, "mean_absolute_difference_as_percent_of_the_mean_size": 3.3, "mean_absolute_difference_in_changes_between_members_as_percent_of_their_mean_size": 1.4}, "PBEsol against r²SCAN+rVV10": {"on_each_member's_sign": {"agree": 2, "disagree": 0}, "on_each_pair's_order": {"agree": 1, "disagree": 0}, "mean_difference": 0.45, "mean_absolute_difference_as_percent_of_the_mean_size": 0.9, "mean_absolute_difference_in_changes_between_members_as_percent_of_their_mean_size": 1.4}, "LDA against r²SCAN+rVV10": {"on_each_member's_sign": {"agree": 2, "disagree": 0}, "on_each_pair's_order": {"agree": 1, "disagree": 0}, "mean_difference": 2.8, "mean_absolute_difference_as_percent_of_the_mean_size": 5.6, "mean_absolute_difference_in_changes_between_members_as_percent_of_their_mean_size": 5.8}}}, {"quantity": "the polarisation that reverses across the cation planes, in μC/cm²", "methods_and_checks": ["DFT, from structures that the learned potential PET-MAD proposed. Each semilocal functional has its own relaxations, and any other method is a single point on those of r²SCAN+rVV10. The nearest checks against measurements follow, for r²SCAN+rVV10. The polarisation by the tetragonal route, against spontaneous ones inferred from Y-doped HfO2 films: 12% off on 3 values (mark 20%). This met our marks. That polarisation, against √3 times the remanent one of (111) HfO2 films with Ce, Y or Zr: 2.1 times as large on 5 values (mark 20%); the changes are 46% off; 2 of 2 go the right way. This missed our marks. A remanent value counts only the part of a film that is polar and switches."], "members": [{"member": "n = 0 (Hf32O64)", "r²SCAN+rVV10": 68.2, "r²SCAN": 69.3, "PBEsol": 67.7, "LDA": 67.4}, {"member": "n = 1 (Hf29La2SiO63)", "note": "Its own record lists a doubt. Of two searches for the stress-free polar phase, before any neutral vacancy was added, the less distorted cell was kept, which lay 11% of the way to another phase or variant. The other, at 39%, was 2 meV per formula unit lower in r²SCAN+rVV10. On the route across the cation planes, in r²SCAN+rVV10, r²SCAN, PBEsol and LDA, an atom ends on another site than its own, as when it fills a vacancy. That hop is part of the route's energies and of the charge that it moves.", "r²SCAN+rVV10": 70.9, "r²SCAN": 72.6, "PBEsol": 71.5, "LDA": 71.7}, {"member": "n = 2 (Hf26La4Si2O62)", "note": "No value, as the reversed state distorted past our own limits for counting it as that phase, or changed its variant."}], "agreement": {"margin": 0.3, "all methods": {"on_each_member's_sign": {"agree": 2, "disagree": 0}, "on_each_pair's_order": {"agree": 1, "disagree": 0}}, "r²SCAN against r²SCAN+rVV10": {"on_each_member's_sign": {"agree": 2, "disagree": 0}, "on_each_pair's_order": {"agree": 1, "disagree": 0}, "mean_difference": 1.4, "mean_absolute_difference_as_percent_of_the_mean_size": 2.0, "mean_absolute_difference_in_changes_between_members_as_percent_of_their_mean_size": 22.2}, "PBEsol against r²SCAN+rVV10": {"on_each_member's_sign": {"agree": 2, "disagree": 0}, "on_each_pair's_order": {"agree": 1, "disagree": 0}, "mean_difference": 0.05, "mean_absolute_difference_as_percent_of_the_mean_size": 0.8, "mean_absolute_difference_in_changes_between_members_as_percent_of_their_mean_size": 40.7}, "LDA against r²SCAN+rVV10": {"on_each_member's_sign": {"agree": 2, "disagree": 0}, "on_each_pair's_order": {"agree": 1, "disagree": 0}, "mean_difference": 0.0, "mean_absolute_difference_as_percent_of_the_mean_size": 1.2, "mean_absolute_difference_in_changes_between_members_as_percent_of_their_mean_size": 59.3}}}]}